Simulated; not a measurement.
{"formula": "VCo2B4", "space_group": "Immm", "property": "relaxed structure and formation energy", "method": {"name": "r²SCAN", "program": "dft", "known_error": "On alloys and other crystals with few anions or none in our tests, it missed measured formation enthalpies by 0.05 eV per atom and volumes by 1.5% on average. Its competing phases and elements may have used any of our builds. Put on one zero, their energies agreed within 0.13 meV per atom in nine of ten, but about one magnetic run in fifty ended in another state."}, "notes": ["A learned potential took the relaxation's first steps, and DFT finished it. No distortion of lower symmetry was looked for, except any that an order of spins or orbitals brings, so the crystal may be unstable against one.", "The hull is built from a list of measured and predicted phases of these elements, in the same method. Most of those were relaxed by a learned potential and then loosely by DFT, which in a few left the potential's cell as it was.", "In our tests the cohesive energies of 22 transition metals missed by 0.4 eV per atom on average, and a compound carries its elements' errors in proportion.", "The states at the Fermi level are averaged over about 0.1 eV.", "A label such as B1 counts that element's sites, in the structure's order.", "The formation energy is relative to bcc V, ferromagnetic fcc Co (lower in r²SCAN than its usual form) and α-rhombohedral B.", "Our list of phases has no other structure of this formula, so none was compared.", "r²SCAN puts the magnetic metals Cr, Fe and Co too low in energy beside many of their compounds, so one that has been made can seem unstable, most of all where that element is among its competing phases. In our tests, the formation energies of CoSb, Co₂P, Zr₂Co, HfCo₂, FeGe, FeSi and Cr₃Si lay about 0.1 to 0.2 eV per atom above measured ones, but those of Pt's alloys with Cr or Fe (CrPt₃, FePt, FePt₃ and Fe₃Pt) lay about as far below."], "structure": {"cell": {"a": 2.957, "b": 2.972, "c": 12.227}, "sites": [["V", "2a", 0, 0, 0], ["Co", "4j", 0.5, 0, 0.1851], ["B", "4i", 0, 0, 0.4289], ["B", "4j", 0.5, 0, 0.3508]], "relaxed_in": "r²SCAN", "before_relaxation": {"source": "a calculated one, made by putting other elements into a structure from the Materials Project or the Crystallography Open Database and relaxing it with the learned potential PET-OMat", "space_group": "Immm", "cell": {"a": 2.981, "b": 2.986, "c": 12.304}, "sites": [["V", "2a", 0, 0, 0], ["Co", "4j", 0.5, 0, 0.1844], ["B", "4i", 0, 0, 0.4291], ["B", "4j", 0.5, 0, 0.3515]]}}, "values": {"formation_energy_eV_per_atom": -0.513, "energy_above_hull_meV_per_atom": 0, "cohesive_energy_eV_per_atom": 6.07, "band_gap_eV": 0.0, "states_at_fermi_level_per_eV_per_atom": 0.3, "unenhanced_sommerfeld_coefficient_mJ_per_K2_per_mol_of_atoms": 0.71, "density_g_per_cm3": 6.55, "volume_Å3_per_atom": 7.67, "magnetic_order": "none", "dimensions_of_bonding": 3, "is_polar": false, "nearest_neighbours_Å": {"B–B": 1.74, "Co–B": 2.03, "V–B": 2.27}, "neighbours": {"V": "12 B (8 at 2.27 and 4 at 2.35 Å), 4 Co at 2.70 Å and 4 V (2 at 2.96 and 2 at 2.97 Å)", "Co": "7 B (1 at 2.03, 2 at 2.04 and 4 at 2.14 Å), 4 Co at 2.63 Å and 2 V at 2.70 Å", "B1": "3 B (1 at 1.74 and 2 at 1.76 Å), 2 Co at 2.04 Å and 4 V at 2.27 Å", "B2": "2 B at 1.76 Å (114° apart), 5 Co (1 at 2.03 and 4 at 2.14 Å) and 2 V at 2.35 Å"}, "lowest_mixture_of_other_formulas": [{"formula": "VCoB3", "space_group": "Cmcm", "share_of_atoms": 0.714, "formation_energy_eV_per_atom": -0.598, "structure_is_from": "the Materials Project"}, {"formula": "CoB", "space_group": "Pnma", "share_of_atoms": 0.286, "formation_energy_eV_per_atom": -0.287, "structure_is_from": "the Materials Project"}], "energy_above_that_mixture_meV_per_atom": -4}, "notes_on_the_results": {"notes": ["The relaxed crystal is itself among the listed phases, one from Alexandria.", "No lower state came from starting with parallel or opposed spins."]}, "run_times": {"relaxation_and_ground_state": ["The learned potential PET-OMat, first guess at the structure, which DFT may not use (7 atoms): 10 s on 4 vCPUs (AMD EPYC).", "r²SCAN single point, 8 runs: from 9 s (7 atoms, 576 k-points, light settings) to 19 s (14 atoms, 288 k-points, spin-polarised, light settings) on 4 vCPUs (AMD EPYC), summing to 99 s.", "r²SCAN single point, 3 runs (14 atoms, 288 k-points, spin-polarised, light settings): 8 to 9 s each on 16 vCPUs (AMD EPYC), summing to 26 s.", "r²SCAN relaxation (7 atoms, 675 k-points, 9 steps): 26 s on 4 vCPUs (AMD EPYC).", "r²SCAN single point with band energies (7 atoms, 800 k-points, bands at 623 k-points): 7 s on 16 vCPUs (AMD EPYC).", "Together these used 18 vCPU-minutes."]}}